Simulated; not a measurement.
{"material": "amorphous Si₉₃N₇ at 2.264 g/cm³", "nominal_atomic_percent": {"N": 7.0, "Si": 93.0}, "how_its_cells_were_made": "Learned potentials (NEPs) cooled 6 melts of about 101 atoms (starting temperature 2100 to 2200 K) at 3.6 to 60 K/ps, at the stated density. Of several coolings of each, the amorphous one of lowest energy was annealed by the learned potential PET-MAD. The amorphous ones were 2 from NEP89 and 4 from the NEP fitted to PBEsol. VASP, in r²SCAN+rVV10 without spin, then relaxed each glass's atoms at 0 K. Springs hindered gas molecules from forming while it was hot. The density is an input. So fast a quench leaves far more dangling bonds than a real film has, and the composition may really crystallise or unmix.", "cell": "Number 1 of 6. One cell's values scatter about the glass's.", "atoms_in_the_cell": {"N": 8, "Si": 96}, "structure": {"method": "A learned potential's quench, last relaxed in r²SCAN+rVV10 by our DFT code.", "cubic_cell_side_angstrom": 12.723, "positions_angstrom": {"N": [[1.53, 2.31, 2.2], [9.86, 4.98, 2.55], [10.9, 1.07, 0.24], [12.09, 5.83, 0.76], [9.16, 3.28, 0.4], [11.79, 3.29, 1.63], [11.3, 3.4, 11.41], [12.42, 5.48, 3.62]], "Si": [[4.92, 9.6, 5.37], [4.86, 10.75, 1.7], [8.73, 6.65, 0.14], [4.64, 6.87, 8.2], [9.45, 0.77, 7.31], [0.38, 9.92, 5.96], [2.95, 1.54, 2.95], [11.03, 0.4, 1.89], [11.05, 1.94, 8.58], [12.55, 2.07, 2.63], [7.98, 0.5, 10.8], [8.22, 11.17, 3.61], [1.54, 9.01, 8.02], [5.87, 12.43, 7.41], [8.58, 9.0, 0.55], [10.6, 11.52, 8.21], [7.17, 10.69, 1.44], [6.55, 3.33, 8.63], [9.02, 0.62, 3.18], [0.95, 9.11, 10.5], [4.24, 2.89, 8.47], [10.66, 9.07, 1.64], [8.21, 3.92, 5.31], [1.32, 11.26, 1.43], [1.48, 5.37, 3.76], [6.7, 6.91, 7.1], [1.97, 3.23, 0.75], [5.66, 10.34, 8.51], [7.44, 1.09, 8.54], [0.74, 5.27, 12.49], [5.86, 9.92, 10.86], [11.07, 7.15, 0.21], [12.07, 5.89, 7.25], [11.75, 11.06, 1.12], [6.4, 3.72, 2.16], [3.01, 7.76, 0.7], [7.57, 8.44, 10.17], [7.59, 8.93, 7.9], [3.92, 9.07, 7.53], [9.43, 9.49, 11.12], [6.53, 11.85, 12.02], [2.5, 6.88, 5.19], [6.41, 11.47, 5.24], [6.69, 4.22, 10.82], [11.46, 8.2, 10.81], [5.52, 0.53, 4.02], [11.42, 6.23, 4.97], [10.04, 3.31, 10.19], [1.71, 8.85, 4.34], [2.49, 3.99, 5.45], [4.42, 0.31, 12.06], [1.7, 9.08, 2.09], [5.87, 3.98, 4.45], [3.52, 5.97, 10.15], [1.53, 6.73, 7.28], [10.8, 7.24, 8.73], [3.52, 10.3, 3.6], [11.11, 8.68, 5.47], [9.57, 1.82, 5.16], [0.15, 3.81, 10.71], [10.84, 2.79, 0.23], [9.4, 5.41, 9.16], [0.49, 12.28, 5.26], [9.96, 9.18, 7.52], [3.18, 5.04, 7.84], [12.65, 0.1, 8.74], [12.46, 3.81, 8.28], [1.59, 0.6, 7.06], [1.89, 7.08, 11.45], [4.59, 6.07, 4.31], [4.15, 2.33, 4.89], [4.1, 9.66, 12.47], [11.43, 12.44, 11.98], [3.93, 1.1, 6.99], [4.22, 4.1, 1.09], [6.16, 7.65, 4.92], [12.02, 1.8, 4.95], [2.52, 11.44, 12.07], [8.04, 7.55, 3.57], [8.59, 4.63, 1.37], [4.52, 4.34, 11.53], [3.38, 5.93, 2.25], [7.87, 4.87, 7.43], [9.8, 11.74, 10.46], [9.66, 9.26, 3.75], [3.83, 2.26, 10.71], [7.89, 6.21, 10.74], [1.61, 2.11, 11.36], [4.71, 0.47, 1.69], [9.29, 5.63, 4.09], [0.81, 12.66, 10.93], [0.82, 2.74, 6.51], [2.06, 12.16, 3.51], [11.56, 4.93, 2.18], [8.3, 2.75, 11.65], [6.92, 1.44, 2.42]]}}, "density": {"method": "It's an input.", "g_per_cm3": 2.26}, "pressure": {"method": "The static pressure at that density, in r²SCAN+rVV10 by our DFT code.", "known_error": "It was within 1.5 GPa of VASP's in 19 films. It depends on the quench, and isn't a prediction of a deposited film's stress.", "gpa": -2.3}, "thermal_conductivity": {"method": "Calculated by the harmonic theory of Allen and Feldman, in r²SCAN+rVV10 without spin, by our plane-wave PAW DFT code. That relaxed the cell's atoms again at its volume, to 0.003 eV/Å, and found its force constants by perturbation theory, at 500 eV and the k-point (¼, ¼, ¼). They were interpolated to 4×4×4 wavevectors. The long-ranged forces of the Born charges are left out in this cell, where the filled and empty levels at that k-point, which may be a defect's, lie within 0.5 eV, and the levels there are smeared by 0.05 eV. A mode's diffusivity sums its couplings to the others by the heat flux, and we gave that sum's delta function a Gaussian's standard deviation of 1.1 meV, which is four spacings of the lower half of the modes. The modes have Bose–Einstein statistics, and the structure is frozen at every temperature. Anharmonicity, the long free paths of sound waves, any electrons' heat and a film's interfaces are left out.", "known_error": "It failed its check, and can read far too low. For 17 films of silicon nitride, silicon and carbon at room temperature, it gave a median 0.7 of the measured value, and 0.4 to 1.0 for eight in ten. It told them apart no better than one constant does. Hydrogenated silicon came out at a third of the measured value, and a bulk diamond-like carbon at under a tenth. Three carbon films read 0.8 to 1.5 at room temperature, and 0.4 to 0.9 at 100 K.", "cautions": ["Some of these results are doubtful; see the notes after them."], "at_300_k_w_per_m_k": 0.743, "along_x_y_and_z_at_300_k_w_per_m_k": [0.747, 0.748, 0.732], "by_temperature_w_per_m_k": {"100 K": 0.438, "150 K": 0.582, "200 K": 0.664, "250 K": 0.713, "300 K": 0.743, "400 K": 0.776, "500 K": 0.792, "600 K": 0.801}, "notes_on_the_results": {"cautions": ["In this cell, halving or doubling the Gaussian changes the value at 100 K by 14%."]}}, "run_times": ["r²SCAN+rVV10 relaxation, perturbation theory and Allen–Feldman sums in our DFT code (104 atoms): 1,616 s on 16 vCPUs (AMD EPYC)."]}